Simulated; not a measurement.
{"film": "amorphous TeO₂", "guest": "Na", "charge": "+1", "method": "Plane-wave PAW DFT in our DFT code, at Γ, in fixed periodic cells with one added atom of the guest. Many starts were proposed by a learned potential, and r²SCAN found every structure here, with a cutoff of 330 eV, coarse grids and a held total spin. Energies are single points at those structures, with a free spin and the program's search for lower electronic states, in r²SCAN, r²SCAN+rVV10 and PBEsol at 570 eV, and in HSE06 and DD-PBE0 at 510 eV. (The cutoffs are smooth, and the program's warnings quote their upper ends, 10% higher.) Another method may prefer another site, spin or path than r²SCAN's. DD-PBE0 is PBE0 with 1/ε∞ of exact exchange, here 0.22. A full shell with a wide gap was tested for a magnetic state only in r²SCAN. There is no spin–orbit coupling, and no thermal or zero-point term. A cell's highest filled and lowest empty Kohn–Sham levels are given where they lie at the guest, shifted for its images, which can put them outside the gap.", "cells": "The film is modelled by 6 periodic cells, with no surface, which were chosen from 8 for a low energy and a wide gap. First the learned potential PET-MAD-S 1.6 quenched them from the melt at a median rate of about 50 K/ps, with springs to keep hot anions from pairing. r²SCAN, in an earlier build of our DFT code, then aged each by keeping whichever of over 100 local disturbances lowered it, and r²SCAN+rVV10 relaxed it to zero stress. This record uses 2 of them.", "check_against_measurements": "This film and charge haven't been checked. In the method's main check, which it missed, singly charged ions' barriers in SiO₂ and As₂Se₃ were about a quarter too low. Six looser comparisons were from 56% too low to 31% too high, and four disputed or doubtful measurements were missed by factors of 2 to 9.", "known_errors": "Cells' barriers scatter by a median 21% of their mean. A missed chain leaves a barrier too high, and a missed site too low. Searched twice as hard from another seed, 11 barriers under 2.8 eV moved by a mean of 7% (37% at worst). Higher ones are usually too high: 11 moved by a mean of 12% (39% at worst), mostly downwards. The RPA, at r²SCAN's structures, differed from 113 full shells' barriers by a mean of 4%, and VASP's r²SCAN from 14 barriers by 1%. In cells four times as large, 9 barriers at charge +1 moved by a mean of 1.4%, and 3 other saddles weren't found again. Real films have rarer and deeper traps, and other defects, than a few small cells do.", "film_alone": {"atoms_in_a_cell": {"O": 68, "Te": 34}, "density_g_per_cm3": 5.61, "r²SCAN_permittivity_at_Γ_as_a_median_of_three_cells": {"static": 24.56, "optical": 4.49}, "gap_at_Γ_eV": {"r²SCAN": 3.12, "r²SCAN+rVV10": 3.09, "PBEsol": 2.74, "HSE06": 3.91, "DD-PBE0": 4.42}}, "definitions": "A cell's barrier is the highest top on the lowest chain of hops found that takes the guest from its lowest site to a site at least 10 Å away, and counts from the lowest site. The search, in r²SCAN, pulled the guest from the low sites in many directions, ran elastic bands between some of them, converged the saddles that mattered, and relaxed to both sides of each. The other methods were run only at the first site and r²SCAN's one or two highest tops, so they can miss their own highest. It's that atom's own barrier, with no field and no other defect. The charge is the whole cell's, and the barrier has no correction for its images. The film's strain energy is that of its atoms as they stand, with the guest taken away, over the untouched film. Its lasting change compares the last site with the first, each emptied and relaxed. Two of the film's atoms count as bonded up to 0.33 Å over their covalent radii's sum, unless both are Si, Ge, B or P and they share two or more N, O or C neighbours. A bond is listed as broken or made only if their distance also changes by over 0.5 Å, and a metal's contacts with metals, Si or Ge aren't listed.", "this_charge's_mean_energy_over_the_stablest_at_mid-gap_eV": {"r²SCAN": 0.0, "HSE06": 0.0}, "mean_barrier_eV": {"r²SCAN": 1.22, "r²SCAN+rVV10": 1.22, "PBEsol": 1.21, "HSE06": 1.21, "DD-PBE0": 1.22}, "methods_spread_percent_of_r²SCAN's": 1, "methods_agree_on_the_cells'_order": true, "rates": {"about": "log₁₀ of the rate a second of such a move, from each method's mean barrier, with an assumed prefactor of 10¹³ a second, no field, and the film and the charge unchanged. An error of 0.2 eV is 1.5 powers of ten at 400 °C.", "100 °C": {"r²SCAN": -3.5, "r²SCAN+rVV10": -3.5, "PBEsol": -3.3, "HSE06": -3.3, "DD-PBE0": -3.5, "r²SCAN's_slowest_and_fastest_cells": [-4.5, -2.4]}, "400 °C": {"r²SCAN": 3.9, "r²SCAN+rVV10": 3.9, "PBEsol": 3.9, "HSE06": 3.9, "DD-PBE0": 3.9, "r²SCAN's_slowest_and_fastest_cells": [3.3, 4.5]}}, "by_cell": {"cell 1": {"search": "325 pulls and 13 bands met 42 sites and 20 converged saddles, in 6,815 force calls, of which the last 3,734 gained little or nothing.", "barrier_eV": {"r²SCAN": 1.29, "r²SCAN+rVV10": 1.31, "PBEsol": 1.22, "HSE06": 1.24, "DD-PBE0": 1.26, "RPA on r²SCAN's orbitals, at Γ only, with a screening cutoff of 400 eV": 1.34}, "r²SCAN": {"lowest_site": {"film's_bonds_changed": "none", "neighbours_Å": "O 2.23, O 2.43, O 2.46, O 2.51, O 2.52, O 2.87", "guest's_Bader_charge_e": 0.89, "cell's_moment_μB": 0, "film's_strain_energy_eV": 0.64, "atoms_within_3.6_Å_of_the_guest_xyz": "O 1.76 -0.31 1.33; O -1.09 0.74 2.04; O 1.66 1.82 -0.04; O -2.17 -1.16 0.48; O -1.56 0.24 -1.97; O 0.45 -2.60 1.14; O 2.39 0.06 -2.02; Te -0.79 -1.31 -2.74; Te -2.14 2.40 -0.72; Te -2.64 -0.43 2.16; O 1.02 2.32 2.43; Te 2.74 1.54 1.60; O 1.04 2.26 -2.59"}, "highest_top": {"distance_from_the_lowest_site_Å": 9.3, "film's_bonds_changed_since_then": "none", "neighbours_Å": "O 2.14, O 2.21, O 2.24, O 2.38, Te 2.74, O 2.89", "guest's_Bader_charge_e": 0.87, "cell's_moment_μB": 0, "film's_strain_energy_eV": 1.0, "atoms_within_3.6_Å_of_the_guest_xyz": "O -0.20 -1.07 1.84; O 0.95 1.26 1.56; O -1.83 -1.13 -0.61; O -0.20 0.55 -2.30; Te 1.51 1.66 -1.57; O -2.36 1.44 -0.84; Te -2.02 -0.02 -2.09; O 2.45 -0.90 1.36; Te -0.92 -2.87 0.80; Te 1.34 -0.38 2.83; Te -2.29 -0.25 2.42; O -0.02 3.35 0.43; O 1.22 -2.55 -1.93"}, "hops": [{"top_eV": 1.22, "neighbours_at_the_top_Å": "O 2.12, O 2.40, O 2.44, O 2.59, Te 2.76, O 2.80", "next_site_eV": 0.78, "neighbours_there_Å": "O 2.17, O 2.19, O 2.25, O 2.36, O 2.83, Te 2.84", "guest_moves_Å": 5.6, "film's_largest_move_Å": 0.4, "lesser_sites_passed": 3}, {"top_eV": 1.08, "neighbours_at_the_top_Å": "O 2.12, O 2.29, O 2.43, O 2.55, O 2.62, Te 2.96, Te 3.03", "next_site_eV": 0.77, "neighbours_there_Å": "O 2.16, O 2.24, O 2.34, O 2.37, O 2.39, O 2.77", "guest_moves_Å": 2.6, "film's_largest_move_Å": 0.5, "lesser_sites_passed": 1}, {"top_eV": 1.02, "neighbours_at_the_top_Å": "O 2.21, O 2.26, O 2.45, O 2.53, Te 2.80, O 2.88", "next_site_eV": 0.78, "neighbours_there_Å": "O 2.27, O 2.32, O 2.42, O 2.51, O 2.64, Te 2.89, Te 2.99", "guest_moves_Å": 2.5, "film's_largest_move_Å": 0.9, "lesser_sites_passed": 1}, {"top_eV": 1.29, "neighbours_at_the_top_Å": "O 2.14, O 2.21, O 2.24, O 2.38, Te 2.74, O 2.89", "next_site_eV": 0.49, "neighbours_there_Å": "O 2.14, O 2.25, O 2.30, O 2.37, O 2.45, Te 2.84", "guest_moves_Å": 4.2, "film's_largest_move_Å": 0.6}], "film's_bonds_changed_at_the_end": {"made": {"Te–O": 1}}, "lasting_change_in_the_film_eV": 0.0}}, "cell 2": {"search": "207 pulls and 13 bands met 50 sites and 23 converged saddles, in 7,251 force calls, of which the last 3,777 gained little or nothing.", "barrier_eV": {"r²SCAN": 1.14, "r²SCAN+rVV10": 1.14, "PBEsol": 1.2, "HSE06": 1.19, "DD-PBE0": 1.19}, "r²SCAN": {"lowest_site": {"film's_bonds_changed": {"made": {"Te–O": 1}}, "neighbours_Å": "O 2.26, O 2.34, O 2.38, O 2.51, O 2.54, O 2.73, Te 3.49", "guest's_Bader_charge_e": 0.89, "cell's_moment_μB": 0, "film's_strain_energy_eV": 0.57, "atoms_within_3.6_Å_of_the_guest_xyz": "O -1.87 -0.76 1.01; O 2.25 -0.49 -0.45; O -1.05 2.04 -0.61; O -0.35 1.71 1.80; O 1.23 -0.75 2.09; O -0.88 0.31 -2.57; Te -2.29 0.64 2.15; Te 2.93 -0.47 1.30; O 2.69 1.39 1.45; Te 0.02 3.28 0.80; Te -2.71 -1.96 -0.87; Te 2.03 -1.94 -2.06; Te 1.69 1.65 -2.58"}, "highest_top": {"distance_from_the_lowest_site_Å": 4.4, "film's_bonds_changed_since_then": {"broken": {"Te–O": 2}}, "neighbours_Å": "O 2.23, O 2.32, O 2.36, O 2.57, Te 2.71, Te 2.78", "guest's_Bader_charge_e": 0.87, "cell's_moment_μB": 0, "film's_strain_energy_eV": 1.09, "atoms_within_3.6_Å_of_the_guest_xyz": "O 0.47 -0.52 2.12; O 0.28 2.30 0.11; O 0.52 -1.98 -1.16; O -0.49 1.21 -2.21; Te 2.44 -1.09 -0.44; Te -2.73 0.48 0.26; O 2.48 1.34 1.41; O 2.66 1.44 -1.32; Te -0.80 2.89 -1.45; O -2.38 2.36 -0.40; O -1.33 -1.30 -3.06"}, "hops": [{"top_eV": 1.14, "neighbours_at_the_top_Å": "O 2.23, O 2.32, O 2.36, O 2.57, Te 2.71, Te 2.78", "next_site_eV": 0.7, "neighbours_there_Å": "O 2.09, O 2.21, O 2.35, O 2.39, O 2.41", "guest_moves_Å": 5.4, "film's_largest_move_Å": 1.3, "lesser_sites_passed": 2}, {"top_eV": 0.9, "neighbours_at_the_top_Å": "O 2.13, O 2.26, O 2.43, O 2.65, O 2.88", "next_site_eV": 0.12, "neighbours_there_Å": "O 2.23, O 2.27, O 2.31, O 2.38, O 2.39", "guest_moves_Å": 3.2, "film's_largest_move_Å": 0.7}, {"top_eV": 1.11, "neighbours_at_the_top_Å": "O 2.24, O 2.24, O 2.28, O 2.32, Te 3.50", "next_site_eV": 0.36, "neighbours_there_Å": "O 2.15, O 2.20, O 2.32, O 2.36, O 2.48, Te 3.26", "guest_moves_Å": 5.9, "film's_largest_move_Å": 0.7, "lesser_sites_passed": 1}], "film's_bonds_changed_at_the_end": {"broken": {"Te–O": 2}}, "lasting_change_in_the_film_eV": -0.07}}}, "run_times": ["further relaxations at one charge, in r²SCAN at the searches' cutoff, in our DFT code, 2 runs (103 atoms): 3,215 to 3,422 s each on 8 vCPUs (Intel Xeon).", "a stretch of the search for hops, in r²SCAN at the searches' cutoff, in our DFT code, 4 runs (103 atoms): 1,854 to 7,338 s each on 16 vCPUs (AMD EPYC, Intel Xeon 6975P-C).", "single points in r²SCAN, with the search for lower states, in our DFT code, 6 runs (102 to 103 atoms): 114 to 739 s each on 8 vCPUs (AMD EPYC, Intel Xeon).", "single points in r²SCAN, then r²SCAN+rVV10, then PBEsol, with the search for lower states, in our DFT code, 6 runs (103 atoms): 77 to 253 s each on 8 vCPUs (AMD EPYC, AMD EPYC 9755, Intel Xeon).", "single points in HSE06, then DD-PBE0, with the search for lower states, in our DFT code, 6 runs (103 atoms): 14 to 28 s each on one H100.", "relaxations of the film with the guest taken out, in r²SCAN at the searches' cutoff, in our DFT code, 2 runs (102 atoms): 294 to 1,246 s each on 4 vCPUs (AMD EPYC, Intel Xeon).", "single point with r²SCAN, then the RPA, in our DFT code, 3 runs (103 atoms): 49 to 63 s each on one H100."]}